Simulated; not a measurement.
{"formula": "Cu3MnSe4", "space_group": "I-42m", "property": "magnetic ground state among collinear orders", "method": {"name": "r²SCAN", "program": "dft", "known_error": "On metals of V to Ni other than oxides and halides in our tests, it told rightly whether a magnet has a net moment or is an antiferromagnet in 82 of 96, made strong magnets' net moments 14% too large on average, and gave moments to 13 of 22 that have no magnetic order. Its competing phases and elements may have used any of our builds. Put on one zero, their energies agreed within 0.13 meV per atom in nine of ten, but about one magnetic run in fifty ended in another state."}, "notes": ["The moments are spins alone, and a site's is that within a sphere whose radius is about 0.4 of its atom's shortest bond.", "A label such as Cu1 counts that element's sites, in the structure's order.", "The polarisation is averaged over about 0.1 eV.", "Moments that are too large can reverse the polarisation's sign, as they do in iron.", "In our tests r²SCAN made most magnetic metals' net moments too large, a few by over half. A weak moment can be several times too large, and even a large one may not be real.", "Without a U, r²SCAN can turn an insulating sulfide or selenide with moments into a metal, as r²SCAN did GaV₄S₈ in our tests, though most such metals had no gap in HSE06 either."], "caution": "Some of these results are doubtful; see the notes after them.", "structure": {"cell": {"a": 5.515, "c": 11.069}, "sites": [["Cu", "2a", 0, 0, 0], ["Cu", "4d", 0, 0.5, 0.25], ["Mn", "2b", 0, 0, 0.5], ["Se", "8i", 0.2533, 0.2533, 0.3732]], "relaxed_in": "r²SCAN", "starting_structure": "a calculated one from the Open Quantum Materials Database"}, "values": {"magnetic_order": "ferrimagnetic", "kind_of_order_is_decided_in_this_method": true, "net_moment_μB_per_formula_unit": 2.14, "magnetisation_T": 0.15, "site_moments_μB": {"Cu1": -0.28, "Cu2": -0.28, "Mn": 3.73, "Se": -0.18}, "spin_polarisation_at_fermi_level_percent": 26, "list_of_orders": [{"order": "parallel spins on Mn with Cu1 and Cu2 opposed", "energy_meV_per_magnetic_atom": 0}, {"order": "spins opposed in half of the Mn–Mn pairs at 5.51 Å and 1/4 at 6.77 Å", "energy_meV_per_magnetic_atom": 12.9}, {"order": "spins opposed in all of the Mn–Mn pairs at 5.51 Å and half at 6.77 Å", "energy_meV_per_magnetic_atom": 16.2}, {"order": "spins opposed in none of the Mn–Mn pairs at 5.51 Å and all at 6.77 Å", "energy_meV_per_magnetic_atom": 22}]}, "ground_state": {"method": "r²SCAN", "program": "dft", "energy_above_hull_meV_per_atom": 42}, "notes_on_the_results": {"notes": ["By their coarse meshes of k-points, the list's energies can be several meV off.", "Another structure of this formula, one built by analogy with a form of Cu₃VSe₄, in space group P-43m, lies 10 meV per atom below the crystal.", "This is the lowest state found from seven collinear starts. The list's distances and energies, per Mn, are from rougher runs with fewer k-points, on the structure relaxed from parallel spins. With the two compared states relaxed and with the full k-points, the best other state whose large spins aren't parallel (spins opposed in all of the pairs at 5.51 Å and half at 6.77 Å) lies 8.5 meV per Mn higher. The list leaves out further states, from +28 up.", "The minority spin has a gap of 1.91 eV, with the Fermi level within 0.05 eV of its lower edge."]}}